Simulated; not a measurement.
{"material": "amorphous Ge₁₇Se₈₃", "nominal_atomic_percent": {"Ge": 17.0, "Se": 83.0}, "how_its_cells_were_made": "A learned potential (a NEP) cooled 6 melts of about 100 atoms (starting temperature 1200 K) at 0.7 K/ps, under 0.3 GPa, and another, PET-MAD, annealed them. VASP, in r²SCAN+rVV10 without spin, then relaxed each glass's atoms and volume at 0 K. The melts were cooled under a load, which was chosen to bring six trial glasses near their measured densities. So fast a quench leaves more disorder than a real glass has, and the composition may really crystallise or unmix.", "cell": "Number 2 of 6. One cell's values scatter about the glass's.", "atoms_in_the_cell": {"Ge": 17, "Se": 83}, "structure": {"method": "A learned potential's quench, last relaxed in r²SCAN+rVV10 by our DFT code.", "cubic_cell_side_angstrom": 14.563, "positions_angstrom": {"Ge": [[1.04, 0.69, 11.77], [3.2, 2.66, 10.92], [5.69, 11.97, 12.65], [1.1, 7.88, 10.03], [9.1, 4.88, 12.19], [13.85, 9.04, 6.57], [10.26, 14.23, 10.81], [0.31, 6.22, 12.93], [13.95, 8.5, 2.83], [8.83, 11.36, 3.44], [6.87, 13.59, 2.7], [5.48, 9.16, 0.84], [7.95, 12.01, 9.62], [3.56, 1.61, 7.6], [6.28, 6.63, 7.34], [14.44, 13.99, 0.2], [5.07, 7.78, 4.05]], "Se": [[3.07, 12.74, 6.5], [5.19, 0.95, 6.0], [1.18, 12.46, 13.44], [2.35, 3.52, 6.77], [10.99, 11.7, 4.34], [4.2, 12.65, 10.91], [8.45, 9.03, 2.84], [8.52, 6.39, 8.14], [4.6, 10.74, 9.57], [2.14, 14.29, 8.06], [9.27, 4.47, 2.74], [4.81, 6.88, 0.63], [8.96, 3.16, 13.82], [14.35, 2.06, 4.49], [0.07, 3.0, 6.55], [11.61, 8.28, 6.87], [12.22, 6.97, 3.38], [11.29, 9.76, 0.51], [10.72, 14.09, 4.32], [4.86, 13.29, 1.45], [6.64, 7.37, 10.94], [6.19, 11.62, 8.08], [3.3, 0.85, 12.45], [7.72, 11.02, 11.78], [9.54, 13.92, 13.05], [14.51, 5.89, 10.62], [12.1, 3.05, 11.64], [12.26, 13.36, 0.92], [3.58, 14.27, 4.8], [11.12, 3.04, 3.29], [12.85, 6.08, 14.18], [6.9, 4.55, 11.4], [10.73, 0.07, 6.53], [7.3, 1.37, 3.0], [4.9, 6.94, 9.33], [10.81, 4.65, 10.52], [7.92, 3.86, 6.15], [10.92, 8.5, 4.64], [7.45, 2.26, 12.22], [11.38, 7.62, 11.95], [0.21, 6.9, 7.0], [7.09, 12.38, 4.73], [4.94, 2.51, 9.33], [13.85, 4.83, 1.43], [9.95, 11.16, 8.66], [3.45, 4.78, 11.97], [1.33, 7.49, 1.87], [14.13, 14.23, 5.04], [2.72, 8.47, 11.63], [6.21, 8.58, 5.98], [9.13, 5.43, 4.85], [5.99, 13.91, 14.05], [3.76, 2.64, 2.76], [14.45, 10.07, 4.55], [4.68, 9.84, 2.95], [11.52, 12.36, 9.97], [13.14, 14.23, 7.05], [2.09, 1.9, 1.36], [4.32, 10.35, 13.74], [7.84, 9.28, 0.61], [5.81, 2.36, 1.54], [12.39, 2.96, 1.37], [10.99, 0.5, 14.47], [1.25, 14.3, 2.12], [13.93, 9.55, 9.99], [8.17, 14.37, 9.7], [11.99, 1.19, 10.21], [13.53, 10.13, 1.1], [1.99, 5.82, 3.37], [8.27, 8.3, 9.51], [14.28, 1.47, 13.59], [11.33, 9.86, 12.75], [8.64, 12.63, 1.47], [5.73, 4.71, 6.03], [9.38, 7.04, 13.12], [0.98, 8.52, 13.23], [0.02, 10.72, 8.08], [0.3, 13.03, 11.34], [6.02, 6.18, 2.53], [1.02, 2.25, 9.98], [3.07, 7.01, 5.06], [2.23, 7.64, 7.98], [1.9, 4.61, 13.74]]}}, "density": {"method": "The volume that VASP's r²SCAN+rVV10 gave after the learned potential's quench.", "known_error": "It was about 4% under the measured density in 32 chalcogenide glasses and films.", "g_per_cm3": 4.19}, "thermal_conductivity": {"method": "Calculated by the harmonic theory of Allen and Feldman, in r²SCAN+rVV10 without spin, by our plane-wave PAW DFT code. That relaxed the cell's atoms again at its volume, to 0.003 eV/Å, and found its force constants by perturbation theory, at 300 eV and Γ. They were interpolated to 4×4×4 wavevectors, with the long-ranged forces of the Born charges. A mode's diffusivity sums its couplings to the others by the heat flux, and we gave that sum's delta function a Gaussian's standard deviation of 0.38 meV, which is four spacings of the lower half of the modes. The modes have Bose–Einstein statistics, and the structure is frozen at every temperature. Anharmonicity, the long free paths of sound waves, any electrons' heat and a film's interfaces are left out.", "known_error": "It usually reads low, and it failed its check on changes. For about 35 chalcogenide glasses and films at room temperature, it gave a median of about 0.75 of the measured value, and 0.6 to 1.15 for eight in ten. Most bulk selenides read about 0.7, as did Ge₂Sb₂Te₅, the best-measured film, while one laboratory's films and two Te-rich glasses mostly read high. It followed the changes among bulk Ge–Ga–Se glasses, but among like tellurides it did worse than assuming none. Other temperatures are unchecked, and many such glasses soften or crystallise below 600 K.", "at_300_k_w_per_m_k": 0.111, "along_x_y_and_z_at_300_k_w_per_m_k": [0.115, 0.0887, 0.13], "by_temperature_w_per_m_k": {"100 K": 0.101, "150 K": 0.107, "200 K": 0.109, "250 K": 0.11, "300 K": 0.111, "400 K": 0.112, "500 K": 0.112, "600 K": 0.112}}, "dielectric_response": {"method": "Perturbation theory in r²SCAN+rVV10 by our DFT code, on one shifted k-point, with the ions' part from the harmonic modes at Γ. One soft mode can dominate that part in a cell.", "known_error": "These weren't checked against measurements, and defect levels in a quenched cell's gap can inflate them. In 99 chalcogenide cells the electronic constant was a median 6% above that of a method in VASP, and the static one 9%.", "electronic_dielectric_constant": 6.59, "static_dielectric_constant": 8.26, "mean_born_charges_e": {"Ge": 2.29, "Se": -0.47}}, "run_times": ["r²SCAN+rVV10 relaxation, perturbation theory with a field and Allen–Feldman sums in our DFT code (100 atoms): 1,174 s on 16 vCPUs (AMD EPYC)."]}